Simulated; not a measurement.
{"formula": "CaMg2Sb2", "space_group": "P-3m1", "property": "surface energy and band edges", "of": {"face": "(1 0 -1 2)", "termination": "half a plane of Ca, with Mg at 0.20 Å beneath it as cut"}, "method": {"name": "r²SCAN+rVV10 on a slab, with HSE06 for the band edges that are marked so", "program": "dft", "known_error": "In our tests on ten faces, ionisation energies were on average 0.4 eV off in HSE06 and 0.8 in r²SCAN, and up to 1.1 and 1.7 too low (MgO), and seven faces' affinities 0.3 and 0.4 eV off on average, and up to 0.9 and 1.2; the surface energy is untested."}, "notes": ["The cut leaves half of one plane on each side, and a face that ends in a whole plane can have very different values.", "The cut breaks 9.8 Ca–Sb (3.26 Å) and 3.9 Mg–Sb (2.84 Å) bonds per nm², besides 13.7 Ca–Mg (3.86 Å) and 2.0 Mg–Mg (3.33 Å) contacts, for the two new faces together.", "The slab is bare and stoichiometric. A learned potential (PET-OMat) chose its cut and starting positions, from which r²SCAN+rVV10 relaxed it, with its middle held. A reconstruction may have been missed.", "The remaining notes are on the crystal's structure and ground state.", "Without spin–orbit coupling, a narrow gap in r²SCAN+rVV10 of a compound of Sb, Te, Hg or Tl can be too wide as well as too narrow.", "With spin–orbit coupling a gap in r²SCAN+rVV10 is usually too narrow, so it needn't be nearer the real one than the gap without."], "values": {"surface_energy_J_per_m2": 0.74, "ionisation_energy_eV": 3.58, "electron_affinity_eV": 2.45, "ionisation_energy_hse06_eV": 3.67, "electron_affinity_hse06_eV": 2.34, "gap_at_face_eV": 1.14, "tensile_surface_stress_averaged_over_directions_N_per_m": 0.1, "outer_atoms_move_out_from_slab_middle_A": {"Ca": -0.27}}, "structure": {"cell": {"a": 4.647, "c": 7.523}, "sites": [["Ca", "1a", 0, 0, 0], ["Mg", "2d", "1/3", "2/3", 0.3687], ["Sb", "2d", "1/3", "2/3", 0.7548]], "relaxed_in": "r²SCAN+rVV10", "starting_structure": "a measured one from the Crystallography Open Database", "slab": {"atoms": 80, "thickness_A": 22.0, "surface_cell": {"a": 9.29, "b": 11.02, "gamma": 90.0}}}, "ground_state": {"method": "r²SCAN+rVV10", "program": "dft", "energy_above_hull_meV_per_atom": 0, "magnetic_order": "none"}, "notes_on_the_results": {"notes": ["The values leave out spin–orbit coupling, which takes the crystal's gap from 1.14 to 0.97 eV, and can move both band edges.", "Another cut of this face gives 0.76 J/m²."]}, "run_times": {"this_property": ["The learned potential PET-OMat, first guess at the structure, which DFT may not use (5 atoms): 7 s on 4 vCPUs (AMD EPYC).", "The learned potential PET-OMat, screening and relaxations of candidate slabs, 3 runs (at most 128 atoms): from 14 s (1 face) to 3.0 min (12 faces) on 16 vCPUs, summing to 4.1 min.", "r²SCAN+rVV10 relaxation in a fixed cell, 7 runs (cell with vacuum): from 6 s (15 atoms, 16 k-points, 2 steps) to 77 s (80 atoms, 4 k-points, 4 steps) on 16 vCPUs (AMD EPYC), summing to 4.3 min.", "r²SCAN+rVV10 relaxation in a fixed cell (10 atoms, 16 k-points, cell with vacuum, 4 steps): 7 s on 4 vCPUs (AMD EPYC).", "r²SCAN+rVV10 single point, 7 runs (cell with vacuum): from 13 s (20 atoms, 15 k-points) to 48 s (80 atoms, 6 k-points) on 16 vCPUs (AMD EPYC), summing to 3.2 min.", "r²SCAN+rVV10 single point, 9 runs: from 4 s (5 atoms, 100 k-points) to 35 s (30 atoms, 6 k-points, cell with vacuum) on 4 vCPUs (AMD EPYC), summing to 95 s.", "r²SCAN+rVV10 single point with band energies, 4 runs (cell with vacuum): from 9 s (15 atoms, 25 k-points, bands at 12 k-points) to 2.0 min (80 atoms, 6 k-points, bands at 12 k-points) on 16 vCPUs (AMD EPYC), summing to 3.9 min.", "r²SCAN+rVV10 single point with band energies, 2 runs (5 atoms, bands at 1 k-point): 3 s (75 k-points) and 4 s (144 k-points) on 4 vCPUs (AMD EPYC).", "HSE06 single point with band energies (5 atoms, 144 k-points, bands at 1 k-point): 21 s on 16 vCPUs (AMD EPYC).", "HSE06 single point, 3 runs (cell with vacuum): from 26 s (10 atoms, 9 k-points) to 17 min (30 atoms, 6 k-points) on 16 vCPUs (AMD EPYC), summing to 22 min.", "HSE06 single point (60 atoms, 4 k-points, cell with vacuum): 2.8 h on 32 vCPUs (AMD EPYC).", "Together these used 100 vCPU-hours.", "These runs were for 4 cuts of its faces together."]}}